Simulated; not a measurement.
{"formula": "ZnS", "space_group": "P6_3mc", "property": "quasiparticle band gap", "method": {"name": "G₀W₀ from r²SCAN, without phonons or spin–orbit coupling, but for the values that name the coupling", "program": "dft", "known_error": "In our tests on 44 semiconductors without heavy atoms, none an oxide, G₀W₀ from r²SCAN missed the measured band gap by 0.15 eV on average, and was more often too wide."}, "notes": ["For the gap with spin–orbit coupling, each band edge is moved as the coupling moves it in r²SCAN.", "Excitons absorb light below this gap: by some tens of meV in a covalent semiconductor, by up to several tenths of an eV in an oxide, and by 1 to 4 eV where molecular ions or separate groups, such as NO₂⁻ or VO₄³⁻, hold them.", "The DFT code gives the quasiparticle levels, and our own scripts extrapolate them in plane waves and k-points and interpolate them onto a denser mesh of k-points."], "structure": {"cell": {"a": 3.81, "c": 24.913}, "sites": [["Zn", "2a", 0, 0, 0], ["Zn", "2b", "1/3", "2/3", 0.1249], ["Zn", "2b", "1/3", "2/3", 0.3751], ["Zn", "2b", "1/3", "2/3", 0.75], ["S", "2a", 0, 0, 0.0937], ["S", "2b", "1/3", "2/3", 0.2186], ["S", "2b", "1/3", "2/3", 0.4688], ["S", "2b", "1/3", "2/3", 0.8438]], "relaxed_in": "r²SCAN", "starting_structure": "a measured one from the Crystallography Open Database"}, "values": {"band_gap_eV": 3.7, "gap_type": "direct", "valence_top_at": "Γ", "conduction_bottom_at": "Γ", "least_direct_gap_eV": 3.7, "numerical_error_eV": 0.06, "quasiparticle_weight_at_valence_top": 0.78, "quasiparticle_weight_at_conduction_bottom": 0.81, "gap_between_the_same_states_in_r²SCAN_eV": 2.72, "gap_between_the_same_states_with_bare_exchange_eV": 10.1, "band_gap_with_spin_orbit_eV": 3.68, "least_direct_gap_with_spin_orbit_eV": 3.68}, "measured": ["Measured: band gap 3.83 eV (8H)."], "ground_state": {"method": "r²SCAN", "program": "dft", "energy_above_hull_meV_per_atom": 0, "band_gap_eV": 2.72, "magnetic_order": "none"}, "notes_on_the_results": {"notes": ["On 27 k-points, with the screening and the empty bands cut off at 100 eV, G₀W₀'s gap is an unconverged 3.65 eV. Extrapolating the mesh, from 16 and 27 points, changes that by +0.04 eV. Extrapolating the basis, by runs with harder PAW files and cutoffs of up to 260 eV on a coarser mesh, and by a remainder that is fitted to higher cutoffs in small cells, changes it by +0.01 eV. The numerical error is about ±0.06 eV, mostly from the basis.", "Spin–orbit coupling changes r²SCAN's gap by under 0.02 eV."]}, "run_times": {"this_property": ["G₀W₀@r²SCAN quasiparticle energies with their ground state, 4 runs (16 atoms): from 18 s (4 k-points, 783 bands, 100 eV screening cutoff) to 2.2 min (16 k-points, 783 bands, 100 eV screening cutoff) on 4 vCPUs, summing to 4.0 min.", "G₀W₀@r²SCAN quasiparticle energies with their ground state, 2 runs (16 atoms): 40 s (27 k-points, 783 bands, 100 eV screening cutoff) and 65 s (4 k-points, 3,086 bands, 260 eV screening cutoff) on 16 vCPUs (AMD EPYC).", "r²SCAN single point with band energies (16 atoms, 36 k-points, bands at 7 k-points): 12 s on 4 vCPUs (AMD EPYC).", "r²SCAN+SOC single point with band energies (16 atoms, 36 k-points, with a search for the band edges over many further k-points): 16 s on 16 vCPUs (AMD EPYC).", "Together these used 49 vCPU-minutes."]}}